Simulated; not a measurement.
{"step": "SiH2Cl2* → SiHCl2* + H*", "covered_by": "Si*, 25 in the cell, or 15.8 a nm²", "face": "PtSi(011)", "about": "Part of a network of reactions for the thermal atomic layer deposition of PtSi on itself. The slab was cut from the crystal at rev-vdW-DF2's lattice (a = 5.657, b = 3.626, c = 5.967 Å), and is 8.2 Å thick, with its lowest 50% of atoms held and Si outermost. In rev-vdW-DF2 it had the lowest surface energy of 37 endings of 9 low-index faces that aren't polar, each in its smallest cell, at chemical potentials midway between those of the film's equilibria with its two neighbouring solids. In rev-vdW-DF2's tests of this slab with Cl, CO and an adatom, a finer k-mesh than the energies' moved an energy of adsorption by up to 0.02 eV (1.4%), and more held layers by 0.11 eV (9.7%), where the percentages are of those energies' mean size.", "method": "Plane-wave PAW DFT in our DFT code. rev-vdW-DF2 made the structures and vibrations, from starts that learned potentials proposed, and r²SCAN+rVV10, optB88-vdW and RPBE are single points on those structures. optB88-vdW is close kin to rev-vdW-DF2, so their agreement shows little. RPBE has no dispersion, so it binds large fragments too weakly, to the slab and to each other. A star marks what is adsorbed. Energies are electronic, with no zero-point energy unless they say so. PET-MAD ran with D3 dispersion. The slab is Pt48Si48, with its lowest 48 atoms held, in a cell of 1.58 nm² by 30 Å, with a dipole correction. Its k-mesh is 2×2 shifted for structures and 2×2 shifted for energies, which are extrapolated from a Gaussian smearing of 0.2 eV. Each energy had a search for lower electronic states. rev-vdW-DF2's also tested for a magnet, and the other methods have spin only where it found one. In a bond or a structure the slab's atoms are marked (s) and the layer's (l), and z is from the slab's highest atom under the layer alone. Atoms count as bonded within 1.22 times the sum of their covalent radii plus 0.1 Å, and hollows of different stacking aren't told apart. Wavenumbers are with the slab held still, so by the reduced mass the stretch of a bond to one of its atoms is too low, by up to about half where that atom is much the lighter. The layer is held still too, so the stretch of a heavy atom's bond to one of its light atoms can be several times too low. The layer serves as the surface. Its atoms stay near their places in the lowest arrangement found in which all touch the slab, and none of the slab's moves by over about 1.8 Å. Each energy is taken against that layer alone. Whatever the equation names is added to the whole layer. Whether such a layer would form, or last at a process's temperature, isn't tested here. Each reactant and product is at its lowest found, in a cell of its own with the whole layer. But SiH2Cl2* was sought by landing the free molecule, so a lower form may lie behind a barrier. A path may pass through such a form, and the values still count from the given one.", "the_layer_alone_in_rev-vdW-DF2": {"copies_by_their_bonds": {"Si to 1 Pt and 1 Si": 13, "Si to 1 Si": 7, "Si to 1 Pt and 2 Si": 2, "Si to 2 Pt and 1 Si": 2, "no bond to the slab": 1}, "contacts_of_bonding_length_between_copies": {"Si–Si": 39}, "it_rebuilds_the_face": "It moves atoms of the slab by up to about 0.8 Å."}, "search": "The learned potential PET-MAD began 18 scans and 40 guesses with the bonds half made, and refined the lowest. DFT tried 3 of its lowest paths, and a lower one may exist. Moves between sites are taken to be faster than the step.", "known_errors": ["Against 15 barriers of small molecules on Ru, Rh, Ir and NiAl, derived from measurements (three are those of functionals that match molecular beams, one of them RPBE), the mean absolute error was 0.41 eV (46% of the mean size) in rev-vdW-DF2, 0.50 (55%) in r²SCAN+rVV10, 0.35 (39%) in optB88-vdW and 0.16 (18%) in RPBE. On average rev-vdW-DF2 put the 7 from the gas 0.56 eV (77%) too low, the 5 splittings on the surface 0.29 eV (31%) too low and the 3 recombinations 0.28 eV (22%) too high. In rev-vdW-DF2, 29 differences between them of over 0.2 eV (0.87 on average) were 58% off, and 86% had the right sign. So rev-vdW-DF2 missed our pass mark (0.2 eV and 25%, with differences under 50% off and 85% right in sign). RPBE met it. Trends between faces are barely tested. No measured case had a halogen, a precursor or a large ligand, or was on Mo or a silicide.", "That check is of clean faces. Among spectators only two values were checked, water's binding among O on Ru and CO's barrier to burning among O on Rh (with 0.44 of a layer, against the measured 0.5), and the mean absolute error was 0.18 eV (20% of the mean size) in rev-vdW-DF2, 0.33 (37%) in r²SCAN+rVV10, 0.18 (21%) in optB88-vdW and 0.27 (30%) in RPBE. These are too few for a pass.", "A lower arrangement may exist. A fragment that is no step's reactant has seldom had such a start.", "Of 161 random states and tops on covered faces, a search twice as long from another seed found one lower by over 0.1 eV for 29 (18%), by 1.12 eV at most, and only a higher one for 25. It found one for 1 of the 2 that had none.", "In 14 random cases with no spin in the narrower cells, VASP's r²SCAN+rVV10 gave the saddles' heights over their two ends within 0.008 eV of this program's on average (1.0% of their mean size), and 0.04 eV at worst."], "outcome": "The top is a saddle that was converged on DFT's forces, with a negative curvature along its mode. DFT relaxations from its two sides gave the structures before and after it. Those could stop at 0.05 eV/Å, so either may be a shelf and no true minimum.", "top_above_the_reactants_eV": {"covered": {"rev-vdW-DF2": 0.65, "r²SCAN+rVV10": 0.67, "optB88-vdW": 0.68, "RPBE": 0.67, "range": "0.03 eV, 4% of their mean size (0.03 eV without RPBE)"}, "clean": {"rev-vdW-DF2": 0.33, "r²SCAN+rVV10": 0.31, "optB88-vdW": 0.4, "RPBE": 0.34}}, "top_above_the_free_molecule_eV": {"covered": {"rev-vdW-DF2": 0.22, "r²SCAN+rVV10": 0.24, "optB88-vdW": 0.17, "RPBE": 0.9, "range": "0.73 eV, 191% of their mean size (0.07 eV without RPBE)", "signs": "agree"}, "clean": {"rev-vdW-DF2": -0.03, "r²SCAN+rVV10": -0.1, "optB88-vdW": -0.06, "RPBE": 0.56}}, "top_above_the_products_eV": {"covered": {"rev-vdW-DF2": 1.76, "r²SCAN+rVV10": 1.62, "optB88-vdW": 1.94, "RPBE": 1.74, "range": "0.32 eV, 18% of their mean size (0.32 eV without RPBE)"}, "clean": {"rev-vdW-DF2": 1.65, "r²SCAN+rVV10": 1.91, "optB88-vdW": 1.65, "RPBE": 1.65}}, "reaction_energy_eV": {"covered": {"rev-vdW-DF2": -1.11, "r²SCAN+rVV10": -0.95, "optB88-vdW": -1.26, "RPBE": -1.07, "range": "0.31 eV, 28% of their mean size (0.31 eV without RPBE)", "signs": "agree"}, "clean": {"rev-vdW-DF2": -1.32, "r²SCAN+rVV10": -1.6, "optB88-vdW": -1.26, "RPBE": -1.31}}, "rise_of_the_top_from_the_clean_face_eV": {"rev-vdW-DF2": 0.26, "r²SCAN+rVV10": 0.34, "optB88-vdW": 0.23, "RPBE": 0.34, "range": "0.11 eV, 38% of their mean size (0.11 eV without RPBE)", "signs": "agree"}, "rates": {"about": "By transition-state theory, at kT/h over the highest in free energy of the top and the two sides, with no tunnelling, diffusion or count of equivalent paths. Where two fragments meet, a constant is per site, and is to be multiplied by both coverages. The adsorbate's atoms vibrate harmonically on a rigid slab, with imaginary modes and those under 50 cm⁻¹ raised to that, which understates the entropy of what is loosely bound. They leave out the layer's own vibrations and the entropy of its arrangements.", "°C": [200, 300, 400], "forward": {"rev-vdW-DF2_zero_point_change_to_the_top_eV": -0.07, "rev-vdW-DF2_prefactor_over_the_top_at_300_°C_per_s": "2.2e+11", "log10_rate_constant_per_s": {"rev-vdW-DF2": [5.2, 6.3, 7.0], "r²SCAN+rVV10": [4.9, 6.0, 6.8], "optB88-vdW": [4.8, 5.9, 6.7], "RPBE": [4.9, 6.0, 6.8], "range": [0.4, 0.4, 0.3], "range_without_RPBE": [0.4, 0.4, 0.3]}}, "backward": {"rev-vdW-DF2_zero_point_change_to_the_top_eV": -0.05, "rev-vdW-DF2_prefactor_over_the_top_at_300_°C_per_s": "1.9e+12", "log10_rate_constant_per_s": {"rev-vdW-DF2": [-5.9, -2.8, -0.5], "r²SCAN+rVV10": [-4.5, -1.6, 0.5], "optB88-vdW": [-7.9, -4.4, -1.9], "RPBE": [-5.7, -2.6, -0.3], "range": [3.4, 2.8, 2.4], "range_without_RPBE": [3.4, 2.8, 2.4]}}, "from_the_gas": {"about": "Of an ideal gas that is trapped at every collision, and then either leaves or takes this step, on 15 sites a nm².", "collisions_per_site_and_s_at_10_Pa": [8000.0, 7300.0, 6700.0], "log10_chance_per_collision": {"rev-vdW-DF2": [-6.6, -6.1, -5.7], "r²SCAN+rVV10": [-6.8, -6.2, -5.8], "optB88-vdW": [-6.0, -5.6, -5.3], "RPBE": [-13.8, -12.1, -10.8], "range": [7.8, 6.5, 5.5], "range_without_RPBE": [0.8, 0.6, 0.5]}}}, "in_rev-vdW-DF2": {"apart": {"SiH2Cl2*": "no bond to the slab", "SiHCl2*": "Si to 1 Si", "H*": "H to 1 Si"}, "along_the_path": {"before": {"eV_against_the_top_on_the_structures_mesh": -0.54, "parting_Si2–H4_Å": 1.48, "bonded": "no bond to the slab"}, "top": {"eV_against_the_top_on_the_structures_mesh": 0.0, "parting_Si2–H4_Å": 1.64, "bonded": "Si to 1 Si; H to 1 Si"}, "after": {"eV_against_the_top_on_the_structures_mesh": -1.12, "parting_Si2–H4_Å": 3.02, "bonded": "Si to 1 Si; H to 1 Si"}}, "at_the_top": {"bonds_to_the_slab_Å": {"Si2–Si(l)": [2.59], "H4–Si(l)": [1.79]}, "own_bonds_Å": {"Cl1–Si2": 2.12, "Si2–H3": 1.49, "Si2–H4": 1.64, "Si2–Cl5": 2.13}, "bader_charge_e": -0.34, "bader_charges_e": {"Cl1": -0.73, "Si2": 2.32, "H3": -0.62, "H4": -0.58, "Cl5": -0.73}, "work_function_eV": {"the_layer_alone": 4.58, "with_it": 5.02}, "wavenumbers_cm-1": "54i 30 43 75 126 201 223 415 438 556 725 747 853 1232 2136", "structure_Å": "Cl1 0.00 0.00 6.01; Si2 0.90 1.08 4.42; H3 0.99 2.48 4.95; H4 -0.51 0.82 3.63; Cl5 2.81 0.16 4.58; Si(l) 1.46 1.80 2.00; Si(l) -1.42 0.12 2.26"}}, "notes": ["SiH2Cl2* is taken as it lands from the gas, with no full bond from its Si to the slab. A form with one may be much lower, and may be the one in which it lands on another face.", "The two faces' tops are bound in unlike ways, so their difference includes a change of path.", "In RPBE the reactant lies above the free molecule at this structure, so barriers and rates from that state mean little there."], "doubts": ["Some of these results are doubtful; see the notes after them."], "notes_on_the_results": {"doubts": ["SiHCl2* moves distant atoms of the slab or the layer by up to 0.79 Å, so its energy may include a change of the face itself.", "H* moves distant atoms of the slab or the layer by up to 0.87 Å, so its energy may include a change of the face itself.", "In rev-vdW-DF2 1 of 5 starts of H* didn't stay as they were. The lowest of those moved an atom of the surface by 1.7 Å, 0.22 eV below the given state, which may be short-lived."]}, "run_times": ["a search for a fragment's layers with the learned potential PET-MAD (124 atoms): 2,722 s on 16 vCPUs (AMD EPYC).", "anneals by molecular dynamics, and relaxations with a learned potential, and not DFT (121 atoms): 119 s on one shared H100.", "relaxations with a learned potential, and not DFT (121 atoms): 1 s on one shared H100.", "rev-vdW-DF2 relaxation of a slab in our DFT code, 5 runs (121 atoms): 138 to 199 s each on 16 vCPUs (AMD EPYC, Intel Xeon).", "rev-vdW-DF2 single point on a slab in our DFT code, with a search for lower electronic states, 4 runs (121 to 126 atoms): 53 to 506 s each on 16 vCPUs (AMD EPYC).", "a search for a fragment's poses with the learned potential PET-MAD (126 atoms): 609 s on 16 vCPUs (AMD EPYC).", "a search for a step's saddles with the learned potential PET-MAD (126 atoms): 3,427 s on 16 vCPUs (Intel Xeon).", "rev-vdW-DF2 search for a saddle and its ends in our DFT code, with the learned potential PET-MAD choosing the steps (126 atoms): 2,532 s on 16 vCPUs (Intel Xeon).", "r²SCAN+rVV10 single point on a slab in our DFT code, with a search for lower electronic states, 2 runs (121 to 126 atoms): 326 to 336 s each on 16 vCPUs (AMD EPYC, Intel Xeon).", "optB88-vdW single point on a slab in our DFT code, with a search for lower electronic states, 2 runs (121 to 126 atoms): 60 to 74 s each on 16 vCPUs (Intel Xeon).", "RPBE single point on a slab in our DFT code, with a search for lower electronic states, 2 runs (121 to 126 atoms): 65 to 69 s each on 16 vCPUs (AMD EPYC, Intel Xeon).", "rev-vdW-DF2 force constants of an adsorbate by finite differences in our DFT code (126 atoms): 1,132 s on 16 vCPUs (Intel Xeon)."]}